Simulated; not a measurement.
{"material": "amorphous Y₀.₈Be₀.₂O₁.₄ on Si", "family": "amorphous insulators on silicon, germanium and other cubic channels", "design": {"channel": "Si", "host": "Y", "guest": "Be", "share": 0.2, "nitrogen": 0}, "what": "one periodic stack of amorphous Y₀.₈Be₀.₂O₁.₄ and Si(001), with two interfaces", "formula": "Be10Y40O86Si88", "method": "A stack is periodic, with two abrupt interfaces on Si(001), and has no native oxide, interlayer, hydrogen or fixed charge. The insulator has just enough extra anions to take the electrons of the faces' cut bonds. The insulator was melted and quenched between the faces by the learned potential PET-MAD, with every mass set to 25 u, under restraints that keep the channel whole, its back bonds free of anions, the anions apart and the film unpolarised. Then r²SCAN relaxed it for up to about eight steps at one k-point, with the channel's inner planes held, and lined up the two sides by the potentials at their atoms. The insulator's edges are medians over 6 cells of the glass alone, which PET-MAD quenched and r²SCAN relaxed. They are from PBE0 with 1/ε∞ of exact exchange, in one snapshot of PET-MAD's zero-point and 300 K vibrations. The channel's edges are HSE06's at r²SCAN's lattice, with the valence edge raised as spin–orbit coupling raises r²SCAN's. The code is our DFT code, but for the channel's lattice and spin–orbit shift and the glass's ε∞, which are VASP's.", "check_against_measurements": {"summary": "This method failed its check, against internal photoemission from one group on 12 channels and photoemission from seven groups on silicon. Between channels, a change in the insulator's conduction edge over the channel's valence edge was 0.68 eV off (root mean square), where 0.5 was allowed and predicting no change gives 0.70. A change of insulator was 0.69 eV off for electrons, against 0.64, and 0.87 for holes, against 0.92. Without silica, both were about twice as far off as predicting no change. Against internal photoemission, the conduction edges of insulators other than silica lay 0.5 eV too low on silicon, on average, and 0.5 eV too high on germanium. Barriers for holes were 0.7 eV too high on average, and Al₂O₃'s and HfO₂'s on silicon 0.9 to 2.3 eV too high. Nine of the alloy channels weren't compared, SiGe among them. The channel's gap, which the barrier for electrons subtracts, is unchecked, as are the density, the permittivity and the bonds.", "properties": {}}, "caveats": ["The potential feels no long-range field, and it sets where the ions near the interface end up, and so the interface's dipole. Melting eight pairs again in r²SCAN moved their mean barriers by up to 0.7 eV, and the standard errors leave that out.", "A stack has a gap if r²SCAN gives it over 0.3 eV at its one k-point. The others are averaged in, and the mean is unsound if they are the majority.", "By our own rule, a cell is partly crystallised if its cations' strongest Bragg peak is over half a perfect crystal's. Glassy ones have 0.15 to 0.4 of it, and some lie between.", "The hybrid's gaps of these glasses can miss those of real films by about 2 eV either way. Silica's is 9.9 eV against a measured 8.9 (Afanas'ev and Stesmans, 2000)."], "against_photoemission": "This very pair wasn't compared. In the check's Y₂O₃ on Si, the insulator's conduction edge over the channel's valence edge is 0.13 eV below the median of 2 series of measurements (whose values span 0.4 eV), and the barrier for holes is 0.14 eV below the median of 2 series of measurements (whose values span 0.8 eV). This design may miss by another amount.", "this_stack": {"electron_barrier_ev": 1.727, "hole_barrier_ev": 3.177, "r2scan_gap_at_one_k_point_ev": 0.15}, "mean_of_all_stacks": {"electron_barrier_ev": 2.03, "hole_barrier_ev": 2.875, "percent_with_a_gap": 90.0}, "partly_crystallised": false, "strongest_bragg_peak_of_the_cations": 0.241, "mean_atom_of_the_channel_faces": {"bonds_to_insulator_anions": 2.062, "bonds_to_insulator_cations": 0.0, "bonds_along_the_face": 0.0, "share_with_under_four_bonds": 0.0}, "largest_force_left_ev_angstrom": 0.148, "quench_ps": 13.8, "structure_from_learned_potential": {"lattice_angstrom": [[10.88, 0.0, 0.0], [0.0, 10.88, 0.0], [0.0, 0.0, 30.951]], "sites_fractional": [["Si", 0.0047, 0.0431, 0.4395], ["Si", 0.2349, 0.2269, 0.437], ["Si", 0.0211, 0.5176, 0.44], ["Si", 0.2125, 0.7423, 0.4423], ["Si", 0.5135, 0.0134, 0.4354], ["Si", 0.7191, 0.2404, 0.4352], ["Si", 0.5116, 0.5369, 0.4464], ["Si", 0.7268, 0.7419, 0.4453], ["Si", 0.1321, 0.3799, 0.3957], ["Si", 0.3686, 0.1176, 0.3931], ["Si", 0.1082, 0.8837, 0.3981], ["Si", 0.3682, 0.6368, 0.4002], ["Si", 0.6101, 0.389, 0.3976], ["Si", 0.87, 0.1407, 0.3927], ["Si", 0.6281, 0.8741, 0.3948], ["Si", 0.8723, 0.6299, 0.4003], ["Si", 0.0038, 0.2586, 0.3509], ["Si", 0.2436, 0.9927, 0.3514], ["Si", 0.9942, 0.7508, 0.353], ["Si", 0.2563, 0.5046, 0.3526], ["Si", 0.4968, 0.2517, 0.3523], ["Si", 0.7526, 0.0012, 0.3512], ["Si", 0.4974, 0.7508, 0.3526], ["Si", 0.7501, 0.5023, 0.3539], ["Si", 0.125, 0.125, 0.3076], ["Si", 0.375, 0.375, 0.3076], ["Si", 0.125, 0.625, 0.3076], ["Si", 0.375, 0.875, 0.3076], ["Si", 0.625, 0.125, 0.3076], ["Si", 0.875, 0.375, 0.3076], ["Si", 0.625, 0.625, 0.3076], ["Si", 0.875, 0.875, 0.3076], ["Si", 0.0, 0.0, 0.2636], ["Si", 0.25, 0.25, 0.2636], ["Si", 0.0, 0.5, 0.2636], ["Si", 0.25, 0.75, 0.2636], ["Si", 0.5, 0.0, 0.2636], ["Si", 0.75, 0.25, 0.2636], ["Si", 0.5, 0.5, 0.2636], ["Si", 0.75, 0.75, 0.2636], ["Si", 0.125, 0.375, 0.2197], ["Si", 0.375, 0.125, 0.2197], ["Si", 0.125, 0.875, 0.2197], ["Si", 0.375, 0.625, 0.2197], ["Si", 0.625, 0.375, 0.2197], ["Si", 0.875, 0.125, 0.2197], ["Si", 0.625, 0.875, 0.2197], ["Si", 0.875, 0.625, 0.2197], ["Si", 0.0, 0.25, 0.1758], ["Si", 0.25, 0.0, 0.1758], ["Si", 0.0, 0.75, 0.1758], ["Si", 0.25, 0.5, 0.1758], ["Si", 0.5, 0.25, 0.1758], ["Si", 0.75, 0.0, 0.1758], ["Si", 0.5, 0.75, 0.1758], ["Si", 0.75, 0.5, 0.1758], ["Si", 0.125, 0.125, 0.1318], ["Si", 0.375, 0.375, 0.1318], ["Si", 0.125, 0.625, 0.1318], ["Si", 0.375, 0.875, 0.1318], ["Si", 0.625, 0.125, 0.1318], ["Si", 0.875, 0.375, 0.1318], ["Si", 0.625, 0.625, 0.1318], ["Si", 0.875, 0.875, 0.1318], ["Si", 0.9978, 0.0089, 0.0869], ["Si", 0.251, 0.2446, 0.0869], ["Si", 0.0075, 0.4931, 0.0876], ["Si", 0.2495, 0.7515, 0.0872], ["Si", 0.5061, 0.996, 0.0878], ["Si", 0.742, 0.2554, 0.0857], ["Si", 0.4992, 0.5035, 0.0872], ["Si", 0.7545, 0.74, 0.0881], ["Si", 0.1216, 0.3614, 0.0413], ["Si", 0.385, 0.1236, 0.0434], ["Si", 0.1354, 0.891, 0.0441], ["Si", 0.3741, 0.6264, 0.0426], ["Si", 0.6132, 0.3786, 0.0391], ["Si", 0.8611, 0.127, 0.0417], ["Si", 0.6253, 0.859, 0.0453], ["Si", 0.8881, 0.6192, 0.0437], ["Si", 0.9723, 0.2557, 0.9954], ["Si", 0.2924, 0.984, 0.9976], ["Si", 0.9918, 0.7746, 0.0081], ["Si", 0.2666, 0.4779, 0.0036], ["Si", 0.4757, 0.2671, 0.9963], ["Si", 0.7612, 0.9675, 0.0026], ["Si", 0.4854, 0.7615, 0.9969], ["Si", 0.8129, 0.5054, 0.9852], ["Y", 0.1835, 0.4966, 0.857], ["Y", 0.6258, 0.3462, 0.6239], ["O", 0.5621, 0.1661, 0.8649], ["Y", 0.5111, 0.2914, 0.518], ["O", 0.8408, 0.0497, 0.7236], ["O", 0.4245, 0.9708, 0.6006], ["Be", 0.0071, 0.8698, 0.6149], ["Y", 0.3252, 0.1465, 0.6179], ["O", 0.2788, 0.635, 0.6652], ["O", 0.5413, 0.7019, 0.9519], ["O", 0.8472, 0.7345, 0.8157], ["O", 0.8503, 0.416, 0.6059], ["O", 0.0508, 0.5438, 0.6336], ["Y", 0.0414, 0.1915, 0.8173], ["Y", 0.2152, 0.2613, 0.9277], ["O", 0.0621, 0.7489, 0.9617], ["Y", 0.1904, 0.2981, 0.5378], ["Y", 0.3092, 0.7769, 0.8507], ["O", 0.3613, 0.3664, 0.9821], ["O", 0.1529, 0.9098, 0.8815], ["O", 0.674, 0.4627, 0.9983], ["Be", 0.7492, 0.6407, 0.8322], ["Y", 0.9585, 0.2478, 0.6177], ["O", 0.5003, 0.3858, 0.7962], ["O", 0.2527, 0.0507, 0.9516], ["O", 0.5062, 0.185, 0.6491], ["O", 0.1636, 0.6966, 0.8079], ["O", 0.7264, 0.5245, 0.803], ["O", 0.0251, 0.8338, 0.5628], ["O", 0.8937, 0.7825, 0.6346], ["O", 0.7618, 0.1978, 0.6421], ["O", 0.0252, 0.167, 0.9564], ["O", 0.6172, 0.885, 0.6643], ["O", 0.522, 0.217, 0.9477], ["Y", 0.8016, 0.0294, 0.8582], ["O", 0.1048, 0.5555, 0.7399], ["Be", 0.1497, 0.6526, 0.9409], ["O", 0.9907, 0.0339, 0.6167], ["O", 0.0771, 0.8825, 0.7315], ["O", 0.8928, 0.8821, 0.9], ["Y", 0.7147, 0.0252, 0.5077], ["O", 0.6778, 0.2066, 0.7603], ["Y", 0.3556, 0.9235, 0.5358], ["O", 0.9722, 0.4411, 0.4802], ["Y", 0.5215, 0.5894, 0.797], ["O", 0.4378, 0.81, 0.7934], ["O", 0.3118, 0.2719, 0.4789], ["Y", 0.4966, 0.2254, 0.7197], ["Y", 0.0417, 0.0393, 0.6857], ["O", 0.9262, 0.0131, 0.483], ["O", 0.9688, 0.9937, 0.8212], ["O", 0.1267, 0.8474, 0.643], ["O", 0.3956, 0.599, 0.8549], ["O", 0.6253, 0.6334, 0.4559], ["Y", 0.2609, 0.989, 0.7439], ["O", 0.5591, 0.6713, 0.7279], ["O", 0.7482, 0.2684, 0.4855], ["Y", 0.8927, 0.8856, 0.764], ["Y", 0.3221, 0.8213, 0.6405], ["Be", 0.7074, 0.0604, 0.7505], ["O", 0.7253, 0.9849, 0.7955], ["O", 0.9727, 0.5446, 0.8485], ["Be", 0.5778, 0.2632, 0.9015], ["O", 0.2221, 0.0709, 0.5499], ["O", 0.6174, 0.3852, 0.6946], ["Y", 0.3631, 0.2634, 0.8271], ["Y", 0.2409, 0.469, 0.6224], ["O", 0.9814, 0.2405, 0.5466], ["Y", 0.5071, 0.5275, 0.9057], ["Be", 0.5336, 0.9181, 0.7024], ["Y", 0.6365, 0.0401, 0.6156], ["O", 0.4012, 0.8567, 0.7092], ["O", 0.4005, 0.884, 0.9786], ["Be", 0.4318, 0.7497, 0.7432], ["O", 0.7702, 0.9549, 0.5674], ["Y", 0.8145, 0.2594, 0.7113], ["O", 0.7567, 0.8073, 0.4912], ["Y", 0.0485, 0.9607, 0.9394], ["Y", 0.5103, 0.0178, 0.9191], ["Y", 0.0137, 0.7642, 0.856], ["Y", 0.055, 0.6928, 0.682], ["Y", 0.8889, 0.414, 0.8938], ["O", 0.6334, 0.4215, 0.5545], ["O", 0.1645, 0.2828, 0.6118], ["O", 0.0051, 0.2471, 0.6864], ["O", 0.3276, 0.3549, 0.7033], ["Y", 0.7207, 0.7758, 0.9178], ["O", 0.6892, 0.9799, 0.9564], ["O", 0.6491, 0.6495, 0.8674], ["O", 0.1164, 0.629, 0.46], ["O", 0.461, 0.4938, 0.6244], ["Y", 0.8428, 0.3984, 0.5318], ["O", 0.4966, 0.9655, 0.4852], ["Be", 0.9452, 0.5242, 0.6018], ["O", 0.6621, 0.6782, 0.5986], ["O", 0.9228, 0.3525, 0.766], ["Y", 0.9207, 0.5547, 0.7753], ["O", 0.9362, 0.5869, 0.556], ["O", 0.2078, 0.4939, 0.5545], ["O", 0.3908, 0.1157, 0.7797], ["O", 0.3796, 0.2906, 0.568], ["O", 0.8906, 0.3737, 0.9725], ["O", 0.4664, 0.4951, 0.4937], ["O", 0.6068, 0.14, 0.5517], ["O", 0.2502, 0.0562, 0.6794], ["Y", 0.8215, 0.7593, 0.5639], ["O", 0.2112, 0.541, 0.9608], ["Y", 0.0261, 0.0315, 0.5467], ["Y", 0.1401, 0.3384, 0.7321], ["O", 0.8145, 0.5772, 0.9393], ["Y", 0.5085, 0.5866, 0.5656], ["O", 0.6436, 0.3836, 0.891], ["O", 0.1239, 0.1402, 0.7562], ["O", 0.1687, 0.6709, 0.8933], ["O", 0.8719, 0.6967, 0.7224], ["O", 0.1909, 0.3529, 0.8046], ["Y", 0.6889, 0.3255, 0.8159], ["Be", 0.2441, 0.0165, 0.8745], ["Be", 0.2071, 0.6272, 0.7656], ["O", 0.8539, 0.2355, 0.8538], ["O", 0.2055, 0.1504, 0.8663], ["O", 0.5731, 0.0186, 0.7333], ["O", 0.3471, 0.3731, 0.889], ["O", 0.3348, 0.7383, 0.5706], ["O", 0.3781, 0.969, 0.8671], ["O", 0.8849, 0.8767, 0.9893], ["O", 0.3458, 0.6229, 0.7544], ["Y", 0.4379, 0.5267, 0.6955], ["O", 0.1208, 0.1349, 0.4546], ["O", 0.6145, 0.1277, 0.4456], ["Y", 0.7222, 0.7228, 0.669], ["Y", 0.1377, 0.6716, 0.5391], ["Y", 0.5279, 0.9832, 0.8091], ["O", 0.244, 0.8016, 0.4892], ["O", 0.0783, 0.3676, 0.8974], ["O", 0.6297, 0.917, 0.8766]]}, "structure_after_r2scan": {"lattice_angstrom": [[10.88, 0.0, 0.0], [0.0, 10.88, 0.0], [0.0, 0.0, 30.951]], "sites_fractional": [["Si", 0.0065, 0.0415, 0.439], ["Si", 0.2373, 0.2233, 0.4369], ["Si", 0.0198, 0.5163, 0.4388], ["Si", 0.2134, 0.7388, 0.4416], ["Si", 0.514, 0.0122, 0.4353], ["Si", 0.7201, 0.2377, 0.4354], ["Si", 0.5138, 0.5328, 0.4458], ["Si", 0.7272, 0.7387, 0.445], ["Si", 0.1329, 0.3778, 0.3962], ["Si", 0.369, 0.1155, 0.3925], ["Si", 0.1094, 0.882, 0.3981], ["Si", 0.3691, 0.634, 0.4003], ["Si", 0.612, 0.3871, 0.3975], ["Si", 0.8706, 0.139, 0.3927], ["Si", 0.6292, 0.8731, 0.3951], ["Si", 0.8721, 0.6293, 0.3995], ["Si", 0.0042, 0.2579, 0.3508], ["Si", 0.2429, 0.9916, 0.3508], ["Si", 0.9946, 0.7503, 0.3525], ["Si", 0.2556, 0.5033, 0.3524], ["Si", 0.4975, 0.2508, 0.352], ["Si", 0.7524, 0.0004, 0.351], ["Si", 0.4976, 0.75, 0.3525], ["Si", 0.75, 0.5017, 0.3533], ["Si", 0.125, 0.125, 0.3076], ["Si", 0.375, 0.375, 0.3076], ["Si", 0.125, 0.625, 0.3076], ["Si", 0.375, 0.875, 0.3076], ["Si", 0.625, 0.125, 0.3076], ["Si", 0.875, 0.375, 0.3076], ["Si", 0.625, 0.625, 0.3076], ["Si", 0.875, 0.875, 0.3076], ["Si", 0.0, 0.0, 0.2636], ["Si", 0.25, 0.25, 0.2636], ["Si", 0.0, 0.5, 0.2636], ["Si", 0.25, 0.75, 0.2636], ["Si", 0.5, 0.0, 0.2636], ["Si", 0.75, 0.25, 0.2636], ["Si", 0.5, 0.5, 0.2636], ["Si", 0.75, 0.75, 0.2636], ["Si", 0.125, 0.375, 0.2197], ["Si", 0.375, 0.125, 0.2197], ["Si", 0.125, 0.875, 0.2197], ["Si", 0.375, 0.625, 0.2197], ["Si", 0.625, 0.375, 0.2197], ["Si", 0.875, 0.125, 0.2197], ["Si", 0.625, 0.875, 0.2197], ["Si", 0.875, 0.625, 0.2197], ["Si", 0.0, 0.25, 0.1758], ["Si", 0.25, 0.0, 0.1758], ["Si", 0.0, 0.75, 0.1758], ["Si", 0.25, 0.5, 0.1758], ["Si", 0.5, 0.25, 0.1758], ["Si", 0.75, 0.0, 0.1758], ["Si", 0.5, 0.75, 0.1758], ["Si", 0.75, 0.5, 0.1758], ["Si", 0.125, 0.125, 0.1318], ["Si", 0.375, 0.375, 0.1318], ["Si", 0.125, 0.625, 0.1318], ["Si", 0.375, 0.875, 0.1318], ["Si", 0.625, 0.125, 0.1318], ["Si", 0.875, 0.375, 0.1318], ["Si", 0.625, 0.625, 0.1318], ["Si", 0.875, 0.875, 0.1318], ["Si", 0.0029, 0.0036, 0.0861], ["Si", 0.2546, 0.2402, 0.0869], ["Si", 0.0105, 0.4906, 0.0881], ["Si", 0.251, 0.7484, 0.0859], ["Si", 0.5082, 0.9952, 0.088], ["Si", 0.7453, 0.2522, 0.0856], ["Si", 0.502, 0.5013, 0.0863], ["Si", 0.7569, 0.7372, 0.0884], ["Si", 0.1241, 0.3557, 0.0432], ["Si", 0.3875, 0.1207, 0.0436], ["Si", 0.1379, 0.8881, 0.0419], ["Si", 0.3754, 0.6229, 0.0412], ["Si", 0.6151, 0.3724, 0.0394], ["Si", 0.8676, 0.1233, 0.0424], ["Si", 0.6279, 0.8584, 0.0469], ["Si", 0.8907, 0.6151, 0.0447], ["Si", 0.9811, 0.2503, 0.9967], ["Si", 0.3, 0.9771, 0.9983], ["Si", 0.9928, 0.7692, 0.0073], ["Si", 0.2645, 0.4698, 0.0035], ["Si", 0.4775, 0.2642, 0.9969], ["Si", 0.7652, 0.9652, 0.0042], ["Si", 0.4932, 0.7602, 0.9981], ["Si", 0.8177, 0.4982, 0.9867], ["Y", 0.192, 0.485, 0.8578], ["Y", 0.6291, 0.3337, 0.6225], ["O", 0.5571, 0.1623, 0.8656], ["Y", 0.5165, 0.2833, 0.5169], ["O", 0.8495, 0.0403, 0.7227], ["O", 0.4291, 0.9598, 0.5999], ["Be", 0.0209, 0.8639, 0.6152], ["Y", 0.332, 0.1359, 0.6179], ["O", 0.2881, 0.6232, 0.6652], ["O", 0.5567, 0.7039, 0.9538], ["O", 0.8659, 0.7333, 0.8155], ["O", 0.8596, 0.4098, 0.606], ["O", 0.0606, 0.5352, 0.6334], ["Y", 0.0623, 0.1847, 0.8224], ["Y", 0.2253, 0.2532, 0.9272], ["O", 0.0619, 0.7398, 0.9603], ["Y", 0.1974, 0.286, 0.5381], ["Y", 0.3219, 0.7639, 0.8511], ["O", 0.3609, 0.36, 0.9819], ["O", 0.1637, 0.9005, 0.8825], ["O", 0.6779, 0.4526, 0.998], ["Be", 0.7662, 0.6442, 0.8335], ["Y", 0.9685, 0.2426, 0.6182], ["O", 0.5172, 0.3814, 0.7941], ["O", 0.2614, 0.0435, 0.9516], ["O", 0.5149, 0.1725, 0.6484], ["O", 0.1728, 0.6801, 0.8092], ["O", 0.7353, 0.5321, 0.8038], ["O", 0.0368, 0.8275, 0.5632], ["O", 0.9052, 0.7782, 0.6345], ["O", 0.7704, 0.1887, 0.6404], ["O", 0.0327, 0.1653, 0.9564], ["O", 0.6225, 0.8741, 0.6627], ["O", 0.5243, 0.218, 0.9476], ["Y", 0.8145, 0.0251, 0.8567], ["O", 0.1146, 0.5437, 0.7399], ["Be", 0.1511, 0.6404, 0.9416], ["O", 0.004, 0.0268, 0.6178], ["O", 0.091, 0.8778, 0.732], ["O", 0.9061, 0.8823, 0.8998], ["Y", 0.7201, 0.0202, 0.5066], ["O", 0.6841, 0.194, 0.7593], ["Y", 0.3576, 0.9154, 0.5352], ["O", 0.9662, 0.4438, 0.4793], ["Y", 0.5345, 0.5842, 0.796], ["O", 0.447, 0.8026, 0.7928], ["O", 0.3166, 0.2632, 0.4792], ["Y", 0.5046, 0.2122, 0.7194], ["Y", 0.0507, 0.0353, 0.6871], ["O", 0.9293, 0.0089, 0.4828], ["O", 0.9827, 0.9901, 0.8214], ["O", 0.1407, 0.8389, 0.6432], ["O", 0.423, 0.5952, 0.8569], ["O", 0.6244, 0.6323, 0.4567], ["Y", 0.2713, 0.9825, 0.7447], ["O", 0.5671, 0.6645, 0.7266], ["O", 0.7519, 0.261, 0.4862], ["Y", 0.9076, 0.8815, 0.7648], ["Y", 0.335, 0.807, 0.6393], ["Be", 0.7161, 0.0487, 0.7497], ["O", 0.7358, 0.9753, 0.7949], ["O", 0.9776, 0.5392, 0.8519], ["Be", 0.5823, 0.2616, 0.9004], ["O", 0.2257, 0.0643, 0.5506], ["O", 0.6253, 0.3723, 0.6934], ["Y", 0.3823, 0.2601, 0.8272], ["Y", 0.2522, 0.4615, 0.6204], ["O", 0.9892, 0.2342, 0.5471], ["Y", 0.5463, 0.5356, 0.907], ["Be", 0.541, 0.906, 0.7016], ["Y", 0.6461, 0.0315, 0.6148], ["O", 0.4074, 0.8475, 0.7085], ["O", 0.4104, 0.8806, 0.9775], ["Be", 0.4385, 0.7411, 0.7426], ["O", 0.7875, 0.9542, 0.5661], ["Y", 0.817, 0.2517, 0.7098], ["O", 0.7602, 0.8011, 0.4916], ["Y", 0.0595, 0.9586, 0.9403], ["Y", 0.5186, 0.0165, 0.9197], ["Y", 0.0267, 0.7555, 0.8589], ["Y", 0.0676, 0.684, 0.6815], ["Y", 0.8951, 0.403, 0.895], ["O", 0.6401, 0.4123, 0.5544], ["O", 0.1739, 0.2753, 0.6127], ["O", 0.0114, 0.2423, 0.6879], ["O", 0.3403, 0.3446, 0.7041], ["Y", 0.7376, 0.7848, 0.922], ["O", 0.694, 0.9816, 0.9579], ["O", 0.6752, 0.6557, 0.871], ["O", 0.1165, 0.6262, 0.4592], ["O", 0.4717, 0.4886, 0.6238], ["Y", 0.8486, 0.391, 0.5319], ["O", 0.4961, 0.9626, 0.485], ["Be", 0.9539, 0.5178, 0.6016], ["O", 0.6739, 0.6732, 0.5973], ["O", 0.8964, 0.3571, 0.7665], ["Y", 0.9311, 0.5546, 0.7756], ["O", 0.9447, 0.5821, 0.5564], ["O", 0.2097, 0.483, 0.5534], ["O", 0.4024, 0.109, 0.78], ["O", 0.3879, 0.2832, 0.5687], ["O", 0.8996, 0.3691, 0.9735], ["O", 0.473, 0.4866, 0.4935], ["O", 0.6121, 0.132, 0.5521], ["O", 0.2591, 0.0592, 0.6818], ["Y", 0.8333, 0.7554, 0.5631], ["O", 0.1936, 0.5194, 0.961], ["Y", 0.0276, 0.0247, 0.5466], ["Y", 0.1557, 0.3281, 0.7318], ["O", 0.8146, 0.5701, 0.9409], ["Y", 0.5208, 0.5792, 0.5643], ["O", 0.6604, 0.3754, 0.8895], ["O", 0.1325, 0.1353, 0.7582], ["O", 0.186, 0.6602, 0.8949], ["O", 0.885, 0.6912, 0.722], ["O", 0.2022, 0.3464, 0.8038], ["Y", 0.7161, 0.327, 0.8101], ["Be", 0.2591, 0.0037, 0.8758], ["Be", 0.2167, 0.6141, 0.7661], ["O", 0.8636, 0.2284, 0.8528], ["O", 0.225, 0.1381, 0.8665], ["O", 0.5824, 0.0054, 0.7326], ["O", 0.348, 0.3663, 0.8874], ["O", 0.343, 0.7248, 0.57], ["O", 0.391, 0.9528, 0.8678], ["O", 0.881, 0.8662, 0.9877], ["O", 0.3552, 0.6138, 0.7545], ["Y", 0.4485, 0.516, 0.6954], ["O", 0.1223, 0.1329, 0.4553], ["O", 0.612, 0.1284, 0.4467], ["Y", 0.7345, 0.7165, 0.6679], ["Y", 0.1437, 0.6617, 0.538], ["Y", 0.538, 0.9758, 0.8101], ["O", 0.2472, 0.795, 0.489], ["O", 0.0836, 0.3421, 0.891], ["O", 0.6438, 0.9184, 0.8777]]}, "definitions": "The barrier for holes is the channel's valence edge less the insulator's, and that for electrons is the insulator's conduction edge less the channel's. By our own rule, the glass's valence edge passes over one filled level for every 20 anions, which in oxides usually puts it 0.2 to 0.7 eV under the highest, and with nitrogen can put it further. Its conduction edge passes over up to as many empty levels that are spread over fewer than ten atoms.", "run_times": ["r²SCAN and HSE06 on the channel's crystal in our DFT code (8 atoms): 26 s on 16 vCPUs (Intel Xeon).", "melt, quench and vibrations of the glass with PET-MAD, 6 runs (108 atoms): 1,020 to 1,304 s each on 4 vCPUs (Intel Xeon).", "r²SCAN relaxation of the glass in our DFT code, 6 runs (108 atoms): 261 to 373 s each on 16 vCPUs (Intel Xeon).", "levels of the glass in our DFT code, once with HSE06 and twice with dielectric-dependent PBE0, 6 runs (108 atoms): 363 to 672 s each on 16 vCPUs (AMD EPYC, Intel Xeon).", "melt and quench of the insulator on the channel with PET-MAD, 10 runs (224 atoms): 457 to 1,661 s each on 16 vCPUs (AMD EPYC, Intel Xeon).", "r²SCAN relaxation of the stack in our DFT code, 10 runs (224 atoms): 122 to 315 s each on 16 vCPUs (AMD EPYC, Intel Xeon)."]}